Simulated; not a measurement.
{"series": "Conductors on both sides of about 12 F atoms per nm²", "what_changes": "the conductor", "about": "These values are gathered from the members' own records, and the series may have further members that aren't given here. A pair of members is compared in the methods that have both. The methods disagree on it if two put it in opposite orders, each by more than any stated margin, and it's otherwise too close to tell if one is within that margin. Signs are counted likewise. A percentage is null where the mean size is within the margin. Agreement between methods doesn't show that they're right.", "quantities": [{"quantity": "the specific resistance at 300 K, in fΩ m²", "methods_and_checks": [{"for": ["Cu(111)", "Al-terminated CuAl2(110)", "Al3Sc(111)", "C54 TiSi2(001)", "Ir(111)", "Mo(110)", "MoSi2(110)", "NiAl(110)", "NiSi(010)", "Rh(111)", "Ru(0001)", "Si-terminated CoSi2(111)", "W(110)"], "about": "Landauer transmission at zero bias between perfect leads, by plane-wave DFT, with every method on one structure. The value is 1/G − (1/G₁ + 1/G₂)/2, where G₁ and G₂ are the ballistic conductances of the two leads alone. A join with foreign atoms is in the lowest form that was found with the conductors' faces free to rearrange, and not as a process would leave it. Leads of one conductor are aligned or twinned, so their clean join has no ordinary grain boundary and little or no resistance, whereas two conductors' has its own. Its values can differ twofold between nearly tied forms, or between repeats. This method missed its lab check. On sharp joins of 27 pairs of elemental metals, the main method differed from the resistances measured in cold, mostly sputtered multilayers by a factor of 1.8 on average, with 16 too high, and several off by over threefold. A magnet counted by a quarter of the sum of its two spins' resistances. Without the 4 pairs that mix most in those samples the mean factor was 1.6. Where two pairs' measurements differ by over 75%, it ordered them rightly 83% of the time. Through a layer of h-BN it was many orders of magnitude under the one measurement, whose transferred sheet may not have been in clean contact. We found no usable measurement for a conducting liner, a residue or a compound's join."}, {"for": ["Co(0001)"], "about": "Landauer transmission at zero bias between perfect leads, by plane-wave DFT, with every method on one structure. The value is 1/G − (1/G₁ + 1/G₂)/2, where G₁ and G₂ are the ballistic conductances of the two leads alone. In a magnet each spin's resistance is found alone, and the two are combined in parallel. A join with foreign atoms is in the lowest form that was found with the conductors' faces free to rearrange, and not as a process would leave it. Leads of one conductor are aligned or twinned, so their clean join has no ordinary grain boundary and little or no resistance, whereas two conductors' has its own. Its values can differ twofold between nearly tied forms, or between repeats. This method missed its lab check. On sharp joins of 27 pairs of elemental metals, the main method differed from the resistances measured in cold, mostly sputtered multilayers by a factor of 1.8 on average, with 16 too high, and several off by over threefold. A magnet counted by a quarter of the sum of its two spins' resistances. Without the 4 pairs that mix most in those samples the mean factor was 1.6. Where two pairs' measurements differ by over 75%, it ordered them rightly 83% of the time. Through a layer of h-BN it was many orders of magnitude under the one measurement, whose transferred sheet may not have been in clean contact. We found no usable measurement for a conducting liner, a residue or a compound's join."}], "members": [{"member": "Cu(111)", "note": "It has 12.0 per nm². From the bottom up, the repeat's layers of atoms around the F are 12 Cu / 12 Cu / 8 F / 12 Cu / 12 Cu, with 2.0, 1.8, 1.8 and 2.0 Å between their mean heights. One plane there is crossed by no bond of under 2.91 Å between the leads' atoms. Other forms, in r²SCAN: 7.69 (0.01 J/m² higher) and 7.68 (0.01 J/m² higher).", "r²SCAN": 7.28, "PBEsol": 5.75, "LAK": 8.0}, {"member": "Al-terminated CuAl2(110)", "note": "It has 11.5 per nm². From the bottom up, the repeat's layers of atoms around the F are 3 Al / 5 Cu + 1 Al / 3 Al / 2 Al / 3 F / 2 F / 3 Al + 2 F + 1 Cu / 2 Al / 6 Cu + 1 Al / 3 Al, with 0.8, 0.8, 1.2, 0.6, 0.6, 0.8, 1.3, 0.8 and 0.8 Å between their mean heights. The plane there that the fewest bonds between the leads' atoms cross has 7% as many as in the lower crystal, counting a bond as fading from 2.63 to 2.94 Å. In r²SCAN, PBEsol and LAK: a crystal's potential in the slab strays from its bulk's by over 0.15 eV somewhere, so the slab may be too short. Other forms, in r²SCAN: 10.9 (0.03 J/m² higher) and 9.04 (0.03 J/m² higher).", "r²SCAN": 10.1, "PBEsol": 8.83, "LAK": 10.9}, {"member": "Al3Sc(111)", "note": "It has 11.5 per nm². From the bottom up, the repeat's layers of atoms around the F are 9 Al + 3 Sc / 10 F + 9 Al + 3 Sc (over 2.5 Å) / 9 Al + 3 Sc, with 3.5 and 3.4 Å between their mean heights. The plane there that the fewest bonds between the leads' atoms cross has 26% as many as in the lower crystal, counting a bond as fading from 2.98 to 3.32 Å. Other forms, in r²SCAN: 3.53 (0.01 J/m² higher) and 3.55 (0.01 J/m² higher).", "r²SCAN": 3.57, "PBEsol": 3.43, "LAK": 3.66}, {"member": "C54 TiSi2(001)", "note": "It has 11.9 per nm². From the bottom up, the repeat's layers of atoms around the F are 6 Si + 3 Ti / 2 F + 2 Si + 2 Ti / 5 F + 2 Si (over 1.7 Å) / 6 Si + 3 Ti / 6 Si + 3 Ti, with 2.1, 1.5, 2.5 and 2.1 Å between their mean heights. The plane there that the fewest bonds between the leads' atoms cross has 6% as many as in the lower crystal, counting a bond as fading from 2.62 to 2.93 Å. Other forms, in r²SCAN: 6.32 (0.02 J/m² higher) and 5.11 (0.02 J/m² higher, and with moments of up to 0.3 μB).", "r²SCAN": 16.6, "PBEsol": 13.6, "LAK": 18.8}, {"member": "Co(0001)"}, {"member": "Ir(111)", "note": "It has 12.1 per nm². From the bottom up, the repeat's layers of atoms around the F are 9 Ir / 7 F + 1 Ir / 9 Ir, with 2.0 and 2.0 Å between their mean heights. The plane there that the fewest bonds between the leads' atoms cross has 11% as many as in the lower crystal, counting a bond as fading from 2.8 to 3.13 Å. Other forms, in r²SCAN: 1.26 (0.00 J/m² higher) and 1.86 (0.01 J/m² higher).", "r²SCAN": 1.24, "PBEsol": 1.03, "PBEsol+SOC": 1.12}, {"member": "Mo(110)", "note": "It has 12.5 per nm². From the bottom up, the repeat's layers of atoms around the F are 8 Mo / 8 Mo / 1 F / 6 Mo / 5 F / 6 Mo / 1 F / 8 Mo / 8 Mo, with 2.2, 1.5, 0.7, 1.3, 1.3, 0.7, 1.5 and 2.2 Å between their mean heights. The plane there that the fewest bonds between the leads' atoms cross has 24% as many as in the lower crystal, counting a bond as fading from 2.81 to 3.14 Å. Other forms, in r²SCAN: 1.62 (0.00 J/m² higher) and 1.55 (0.01 J/m² higher)."}, {"member": "MoSi2(110)", "note": "It has 11.3 per nm². From the bottom up, the repeat's layers of atoms around the F are 8 Si + 4 Mo / 3 F / 5 F + 3 Si (over 0.8 Å) / 1 Mo / 7 Si + 4 Mo, with 2.4, 0.9, 1.9 and 0.8 Å between their mean heights. One plane there is crossed by no bond of under 3.0 Å between the leads' atoms. In r²SCAN, PBEsol and LAK: a crystal has few channels. Other forms, in r²SCAN: 178 (0.06 J/m² higher, and with moments of up to 0.8 μB) and 203 (0.07 J/m² higher).", "r²SCAN": 645.0, "PBEsol": 409.0, "LAK": 685.0}, {"member": "NiAl(110)", "note": "It has 12.1 per nm². From the bottom up, the repeat's layers of atoms around the F are 5 Al + 5 Ni / 5 Al + 5 Ni / 7 F + 6 Al + 4 Ni (over 2.3 Å) / 6 Ni + 4 Al / 5 Al + 5 Ni, with 2.0, 3.2, 2.9 and 2.0 Å between their mean heights. The plane there that the fewest bonds between the leads' atoms cross has 39% as many as in the lower crystal, counting a bond as fading from 2.55 to 2.85 Å. Other forms, in r²SCAN: 3.12 (0.01 J/m² higher) and 2.73 (0.04 J/m² higher).", "r²SCAN": 3.06, "PBEsol": 2.9, "LAK": 3.26}, {"member": "NiSi(010)", "note": "It has 12.3 per nm². From the bottom up, the repeat's layers of atoms around the F are 4 Ni + 4 Si / 4 Ni + 4 Si / 3 F / 4 F / 4 Ni + 4 Si / 4 Ni + 4 Si, with 1.5, 1.6, 0.7, 1.6 and 1.5 Å between their mean heights. One plane there is crossed by no bond of under 2.6 Å between the leads' atoms. Other forms, in r²SCAN: 34.4 (0.03 J/m² higher).", "r²SCAN": 15.5, "PBEsol": 13.3, "LAK": 15.6}, {"member": "Rh(111)", "note": "It has 12.4 per nm². From the bottom up, the repeat's layers of atoms around the F are 9 Rh / 9 Rh / 6 F + 3 Rh / 1 F / 9 Rh / 9 Rh, with 2.2, 2.2, 1.0, 1.3 and 2.2 Å between their mean heights. The plane there that the fewest bonds between the leads' atoms cross has 22% as many as in the lower crystal, counting a bond as fading from 2.77 to 3.09 Å. Other forms, in r²SCAN: 1.21 (0.02 J/m² higher) and 1.11 (0.02 J/m² higher).", "r²SCAN": 1.04, "PBEsol": 0.924, "LAK": 1.09}, {"member": "Ru(0001)", "note": "It has 12.3 per nm². From the bottom up, the repeat's layers of atoms around the F are 9 Ru / 9 Ru / 7 F / 9 Ru / 9 Ru, with 2.0, 2.1, 2.1 and 2.0 Å between their mean heights. One plane there is crossed by no bond of under 3.04 Å between the leads' atoms. Other forms, in r²SCAN: 4.36 (0.04 J/m² higher) and 2.34 (0.08 J/m² higher).", "r²SCAN": 3.35, "PBEsol": 2.81, "LAK": 3.86}, {"member": "Si-terminated CoSi2(111)", "note": "It has 11.4 per nm². From the bottom up, the repeat's layers of atoms around the F are 5 Si / 5 Co / 5 Si / 2 F / 1 F / 4 F + 1 Si (over 0.7 Å) / 1 Si / 1 Co / 5 Si / 5 Co / 5 Si, with 0.7, 0.7, 1.6, 1.1, 1.2, 1.1, 1.0, 0.7, 0.7 and 0.8 Å between their mean heights. One plane there is crossed by no bond of under 2.65 Å between the leads' atoms. In r²SCAN, PBEsol and LAK: under 1% of the channels pass, so this is tunnelling, for which the method gives only trends and orders of magnitude. Other forms, in r²SCAN: 330 (0.02 J/m² higher) and 139 (0.04 J/m² higher).", "r²SCAN": 227.0, "PBEsol": 167.0, "LAK": 263.0}, {"member": "W(110)", "note": "It has 12.3 per nm². From the bottom up, the repeat's layers of atoms around the F are 8 W / 7 F + 2 W / 8 W, with 2.2 and 2.2 Å between their mean heights. The plane there that the fewest bonds between the leads' atoms cross has 26% as many as in the lower crystal, counting a bond as fading from 2.83 to 3.16 Å. Other forms, in r²SCAN: 9.98 (0.03 J/m² higher).", "r²SCAN": 3.13, "PBEsol": 2.75, "LAK": 3.54, "PBEsol+SOC": 3.52}]}, {"quantity": "the least work of separation that was found, with the foreign atoms free to take either face, in J/m²", "methods_and_checks": ["Plane-wave DFT, at 0 K, with the other methods as single points. A join with foreign atoms is in the lowest form that was found with the conductors' faces free to rearrange, and not as a process would leave it. Leads of one conductor are aligned or twinned, so their clean join has no ordinary grain boundary and little or no resistance, whereas two conductors' has its own. Its values can differ twofold between nearly tied forms, or between repeats. The work of separation is the least that was found for a cut at the join, with the foreign atoms free to take any place on either face, so a fast crack may need more. The leads' atoms only relax after each such move, though that can rebuild a face. None comes from or goes to the bulk on parting, so the faces keep any vacancies of the join. Works of adhesion missed our lab check, on 12 similar pairs, nearly all with Cu. Clean cells at 0 K differed from the measurements, most of which were made hot, by 99% of their size on average (10 too high)."], "members": [{"member": "Cu(111)", "note": "It has 12.0 per nm². From the bottom up, the repeat's layers of atoms around the F are 12 Cu / 12 Cu / 8 F / 12 Cu / 12 Cu, with 2.0, 1.8, 1.8 and 2.0 Å between their mean heights. One plane there is crossed by no bond of under 2.91 Å between the leads' atoms.", "r²SCAN": 0.87, "PBEsol": 0.69, "RPBE": 0.22}, {"member": "Al-terminated CuAl2(110)", "note": "It has 11.5 per nm². From the bottom up, the repeat's layers of atoms around the F are 3 Al / 5 Cu + 1 Al / 3 Al / 2 Al / 3 F / 2 F / 3 Al + 2 F + 1 Cu / 2 Al / 6 Cu + 1 Al / 3 Al, with 0.8, 0.8, 1.2, 0.6, 0.6, 0.8, 1.3, 0.8 and 0.8 Å between their mean heights. The plane there that the fewest bonds between the leads' atoms cross has 7% as many as in the lower crystal, counting a bond as fading from 2.63 to 2.94 Å. On parting, 2 Al + 1 Cu of the leads moved by over 1 Å (up to 2.7), and the work includes whatever that rebuilding gains.", "r²SCAN": 0.72, "PBEsol": 0.67, "RPBE": 0.3}, {"member": "Al3Sc(111)", "note": "It has 11.5 per nm². From the bottom up, the repeat's layers of atoms around the F are 9 Al + 3 Sc / 10 F + 9 Al + 3 Sc (over 2.5 Å) / 9 Al + 3 Sc, with 3.5 and 3.4 Å between their mean heights. The plane there that the fewest bonds between the leads' atoms cross has 26% as many as in the lower crystal, counting a bond as fading from 2.98 to 3.32 Å. On parting, 7 Al + 3 Sc of the leads moved by over 1 Å (up to 4.4), and the work includes whatever that rebuilding gains.", "r²SCAN": 0.91, "RPBE": 0.48}, {"member": "C54 TiSi2(001)", "note": "It has 11.9 per nm². From the bottom up, the repeat's layers of atoms around the F are 6 Si + 3 Ti / 2 F + 2 Si + 2 Ti / 5 F + 2 Si (over 1.7 Å) / 6 Si + 3 Ti / 6 Si + 3 Ti, with 2.1, 1.5, 2.5 and 2.1 Å between their mean heights. The plane there that the fewest bonds between the leads' atoms cross has 6% as many as in the lower crystal, counting a bond as fading from 2.62 to 2.93 Å. On parting, 2 Si + 1 Ti of the leads moved by over 1 Å (up to 3.2), and the work includes whatever that rebuilding gains. A small or negative work, as in RPBE, is unsure, since these methods have no long-range dispersion and only r²SCAN relaxed the gap.", "r²SCAN": 0.56, "PBEsol": 0.48}, {"member": "Co(0001)"}, {"member": "Ir(111)", "note": "It has 12.1 per nm². From the bottom up, the repeat's layers of atoms around the F are 9 Ir / 7 F + 1 Ir / 9 Ir, with 2.0 and 2.0 Å between their mean heights. The plane there that the fewest bonds between the leads' atoms cross has 11% as many as in the lower crystal, counting a bond as fading from 2.8 to 3.13 Å.", "r²SCAN": 1.54, "PBEsol": 1.34, "RPBE": 0.44}, {"member": "Mo(110)", "note": "It has 12.5 per nm². From the bottom up, the repeat's layers of atoms around the F are 8 Mo / 8 Mo / 1 F / 6 Mo / 5 F / 6 Mo / 1 F / 8 Mo / 8 Mo, with 2.2, 1.5, 0.7, 1.3, 1.3, 0.7, 1.5 and 2.2 Å between their mean heights. The plane there that the fewest bonds between the leads' atoms cross has 24% as many as in the lower crystal, counting a bond as fading from 2.81 to 3.14 Å. A small or negative work, as in RPBE, is unsure, since these methods have no long-range dispersion and only r²SCAN relaxed the gap."}, {"member": "MoSi2(110)", "note": "It has 11.3 per nm². From the bottom up, the repeat's layers of atoms around the F are 8 Si + 4 Mo / 3 F / 5 F + 3 Si (over 0.8 Å) / 1 Mo / 7 Si + 4 Mo, with 2.4, 0.9, 1.9 and 0.8 Å between their mean heights. One plane there is crossed by no bond of under 3.0 Å between the leads' atoms. On parting, 1 Si of the leads moved by over 1 Å (up to 1.3), and the work includes whatever that rebuilding gains. A small or negative work, as in RPBE, is unsure, since these methods have no long-range dispersion and only r²SCAN relaxed the gap.", "r²SCAN": 0.36, "PBEsol": 0.28, "RPBE": 0.06}, {"member": "NiAl(110)", "note": "It has 12.1 per nm². From the bottom up, the repeat's layers of atoms around the F are 5 Al + 5 Ni / 5 Al + 5 Ni / 7 F + 6 Al + 4 Ni (over 2.3 Å) / 6 Ni + 4 Al / 5 Al + 5 Ni, with 2.0, 3.2, 2.9 and 2.0 Å between their mean heights. The plane there that the fewest bonds between the leads' atoms cross has 39% as many as in the lower crystal, counting a bond as fading from 2.55 to 2.85 Å. On parting, 1 Al + 1 Ni of the leads moved by over 1 Å (up to 3.4), and the work includes whatever that rebuilding gains.", "r²SCAN": 1.17, "PBEsol": 1.16, "RPBE": 0.62}, {"member": "NiSi(010)", "note": "It has 12.3 per nm². From the bottom up, the repeat's layers of atoms around the F are 4 Ni + 4 Si / 4 Ni + 4 Si / 3 F / 4 F / 4 Ni + 4 Si / 4 Ni + 4 Si, with 1.5, 1.6, 0.7, 1.6 and 1.5 Å between their mean heights. One plane there is crossed by no bond of under 2.6 Å between the leads' atoms. A small or negative work, as in PBEsol and RPBE, is unsure, since these methods have no long-range dispersion and only r²SCAN relaxed the gap. A negative one can mean that the rearranged halves lie lower, or that the faces repel at that gap in that method.", "r²SCAN": 0.26, "PBEsol": 0.14, "RPBE": -0.21}, {"member": "Rh(111)", "note": "It has 12.4 per nm². From the bottom up, the repeat's layers of atoms around the F are 9 Rh / 9 Rh / 6 F + 3 Rh / 1 F / 9 Rh / 9 Rh, with 2.2, 2.2, 1.0, 1.3 and 2.2 Å between their mean heights. The plane there that the fewest bonds between the leads' atoms cross has 22% as many as in the lower crystal, counting a bond as fading from 2.77 to 3.09 Å.", "r²SCAN": 1.45, "PBEsol": 1.41, "RPBE": 0.7}, {"member": "Ru(0001)", "note": "It has 12.3 per nm². From the bottom up, the repeat's layers of atoms around the F are 9 Ru / 9 Ru / 7 F / 9 Ru / 9 Ru, with 2.0, 2.1, 2.1 and 2.0 Å between their mean heights. One plane there is crossed by no bond of under 3.04 Å between the leads' atoms.", "r²SCAN": 1.54, "PBEsol": 1.32, "RPBE": 0.78}, {"member": "Si-terminated CoSi2(111)", "note": "It has 11.4 per nm². From the bottom up, the repeat's layers of atoms around the F are 5 Si / 5 Co / 5 Si / 2 F / 1 F / 4 F + 1 Si (over 0.7 Å) / 1 Si / 1 Co / 5 Si / 5 Co / 5 Si, with 0.7, 0.7, 1.6, 1.1, 1.2, 1.1, 1.0, 0.7, 0.7 and 0.8 Å between their mean heights. One plane there is crossed by no bond of under 2.65 Å between the leads' atoms. A small or negative work, as in r²SCAN, PBEsol and RPBE, is unsure, since these methods have no long-range dispersion and only r²SCAN relaxed the gap.", "r²SCAN": 0.06, "PBEsol": 0.04, "RPBE": 0.02}, {"member": "W(110)", "note": "It has 12.3 per nm². From the bottom up, the repeat's layers of atoms around the F are 8 W / 7 F + 2 W / 8 W, with 2.2 and 2.2 Å between their mean heights. The plane there that the fewest bonds between the leads' atoms cross has 26% as many as in the lower crystal, counting a bond as fading from 2.83 to 3.16 Å. On parting, 1 W of the leads moved by over 1 Å (up to 2.8), and the work includes whatever that rebuilding gains.", "r²SCAN": 1.56, "PBEsol": 1.58, "RPBE": 0.65}]}]}